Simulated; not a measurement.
{"formula": "RuOBrCl", "space_group": "Imm2", "property": "altermagnetism and spin splitting", "method": {"name": "r²SCAN+rVV10", "program": "dft", "known_error": "Its classing of a given order agreed with a second analysis for all 137 antiferromagnets in our tests, so it is as sure as the calculated order and structure."}, "notes": ["The remaining notes are on the crystal's structure and ground state.", "Without a U, the gap in r²SCAN+rVV10 of a compound with moments on an open d shell can be several times too narrow.", "r²SCAN+rVV10 can choose the wrong magnetic order, or give one to a crystal that really has none."], "caution": "The crystal's structure or ground state is in some doubt; see the notes after the results.", "structure": {"cell": {"a": 3.623, "b": 3.67, "c": 11.656}, "sites": [["Ru", "2a", 0, 0, 0], ["O", "2b", 0, 0.5, 0.001], ["Br", "2b", 0, 0.5, 0.3514], ["Cl", "2b", 0, 0.5, 0.6375]], "relaxed_in": "r²SCAN+rVV10", "starting_structure": "a calculated one from the Open Quantum Materials Database"}, "values": {"is_altermagnet": false, "largest_spin_moment_within_a_sphere_μB": 0.58}, "ground_state": {"method": "r²SCAN+rVV10", "program": "dft", "energy_above_hull_meV_per_atom": 3, "magnetic_order": "antiferromagnetic"}, "notes_on_the_results": {"notes": ["In the calculated order, spins are parallel out to 3.62 Å, and opposed in all of the Ru–Ru pairs at 3.67 Å and in all at 5.16 Å. The real crystal's pattern can be another.", "It isn't an altermagnet, since a translation takes one spin's atoms to the other's, which makes the two spins' bands the same at every k-point. None of the orders that were searched is one.", "The remaining notes are on the crystal's structure and ground state.", "The ground state leaves out spin–orbit coupling, which is strong on Ru, and can change or remove the moments, and with them the order and any gap."]}}